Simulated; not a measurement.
{"formula": "CaLa", "space_group": "Pmmn", "property": "orbital make-up of the electronic states", "method": {"name": "r²SCAN, with Löwdin's projections of the states", "program": "our DFT code", "known_error": "In our tests on 61 crystals, our DFT code and VASP agreed within 0.05 eV on a centre and 1 point on a share nine times in ten, but another choice of orbitals often changes a share by 10 to 60% of itself, and typically moves a centre by 0.1 eV, or by 0.3 for an early metal's d and 0.7 for a metal's p."}, "notes": ["Our DFT code projects the states on free atoms' orbitals, made orthogonal by Löwdin's method, and our own script averages over energy, so counts and shares are approximate.", "A shell's centre is the mean energy of the middle 80% of its filled states, over all its element's atoms, and its marks are the means around their 10% and 90% points. Its count includes its share of the bonds, so a formally empty shell has one too.", "Energies are from the Fermi level, and states are counted down to −12 eV, or −17 for La 5d. A shell may have gaps between its marks, so its centre is a mean and needn't be a level. Weight in a distant band can pull a mark far out, and the centre too.", "Densities of states are of both spins, and are converged to about 5%, except beside narrow peaks and in dips. Those at the Fermi level are averaged over about 0.1 eV, so beside a steep edge they take in its tail.", "The rest of the states lies in shells that aren't named, such as most elements' outer s, or in no orbital, as between the atoms. Most metals' empty p shells aren't projected on, so their neighbours' counts and shares take in part of that weight.", "The empty d shell of Ca is projected on for the shares, and not for the counts.", "The d shells of Ca and La are wide enough to take in part of the neighbours' states, so their weight in the filled states and at the Fermi level can be too high.", "The f shell of La is empty in the free atom, so its count is mixed in from other states, and its weight in the filled states and at the Fermi level depends much on the projection.", "The remaining notes are on the crystal's structure and ground state.", "r²SCAN can give a metal moments that are too large, or that the real one lacks, and can choose the wrong order."], "caution": "The crystal's structure or ground state is in some doubt; see the notes after the results.", "structure": {"origin_choice": 2, "cell": {"a": 3.761, "b": 6.138, "c": 6.958}, "sites": [["Ca", "2a", 0.25, 0.25, 0.0894], ["La", "2b", 0.25, 0.75, 0.4228]], "relaxed_in": "r²SCAN", "starting_structure": "a calculated one from the Alexandria database"}, "values": {"filled_shells": {"La 5d": {"electrons_per_atom": 2.6, "centre_eV": -0.83, "lower_mark_eV": -1.6, "upper_mark_eV": -0.2}, "La 4f": {"electrons_per_atom": 0.1, "centre_eV": -0.62, "lower_mark_eV": -1.4, "upper_mark_eV": -0.1}}, "states_at_the_fermi_level_per_eV_per_atom": 0.84, "mean_states_per_eV_per_atom_in_ranges_from_the_fermi_level": {"−1.5 to 0 eV": 1.19, "−0.3 to 0 eV": 1.05, "0 to 0.3 eV": 1.07, "0 to 1.5 eV": 1.69}, "shares_at_the_fermi_level_percent": {"La 5d": 59, "Ca 3d": 22, "La 4f": 4, "the rest": 15}, "states_at_the_fermi_level_per_eV_per_atom_of_its_element": {"Ca 3d": 0.37, "La 5d": 0.98, "La 4f": 0.074}}, "ground_state": {"method": "r²SCAN", "program": "our DFT code", "energy_above_hull_meV_per_atom": 28, "magnetic_order": "antiferromagnetic"}, "notes_on_the_results": {"notes": ["Within 1.5 eV of the Fermi level the density of states, per eV and atom and averaged over about 0.1 eV, is highest (3.07) at the upper end of that range. Within 1.5 eV of the Fermi level it is lowest (0.81) at +0.05 eV.", "The remaining notes are on the crystal's structure and ground state.", "Another structure of this formula, one from Alexandria in space group P4/nmm, lies 13 meV per atom below the crystal.", "In its magnetic order, a distortion strains the crystal by up to 0.4% and shifts atoms by up to 0.02 Å, which is averaged out in the structure that is given."]}, "run_times": {"this_property": ["Our DFT code, r²SCAN single point with density of states, 6 runs (8 atoms, 1,080-point k-mesh for the density of states, spin-polarised): from 2.9 min to 7.3 min (both of those: 560 k-points) on 16 vCPUs (Intel Xeon), summing to 31 min.", "Of these, the runs added for the analysis of the shells (methods run: r²SCAN) used 3.8 vCPU-hours.", "Of these, the runs added for the analysis of the Fermi level (methods run: r²SCAN) used 4.4 vCPU-hours.", "A calculation may also rest on runs that weren't added for it."]}}